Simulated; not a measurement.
{"formula": "CoPdIrO6", "space_group": "P-31c", "property": "plasma frequency and Fermi velocity", "method": {"name": "r²SCAN+U (U = 2.3 eV on Co)", "program": "The DFT code and BoltzTraP2 26.3.1", "known_error": "In our tests on 28 metals, its plasma frequencies missed the measured ones by 13% in the median and were mostly too high, most of all in the magnets Fe and FeSn, at 1.7 and 2.6 times the measured."}, "notes": ["BoltzTraP2 interpolated the bands from 357 irreducible k-points. The sums over the Fermi surface are at 300 K, without spin–orbit coupling. The plasma frequency is Drude's, unscreened. All electrons are taken to have one mean free path λ, which isn't calculated. Correlations that make electrons heavier are left out.", "These figures depend on the U, and this method can leave a real Mott insulator metallic.", "These are the figures of the magnetic order that is given, and can change much with that order.", "The remaining notes are on the crystal's structure and ground state.", "The magnetic orders were compared without spin–orbit coupling, which is strong on Ir, and can change which is lowest.", "r²SCAN+U can choose the wrong magnetic order, or give one to a crystal that really has none."], "caution": "Some of these results are doubtful; see the notes after them.", "values": {"plasma_frequency_eV": 0.36, "rms_fermi_velocity_1e5_m_per_s": 0.95, "resistivity_times_mean_free_path_1e-16_ohm_m2": 456, "lowest_plasma_frequency_eV": 0.21, "highest_plasma_frequency_eV": 0.41, "resistivity_times_mean_free_path_along_best_axis_1e-16_ohm_m2": 379, "resistivity_times_mean_free_path_along_worst_axis_1e-16_ohm_m2": 764, "spin_polarisation_of_current_percent": 77}, "structure": {"cell": {"a": 5.067, "c": 8.695}, "sites": [["Co", "2b", 0, 0, 0], ["Pd", "2c", "1/3", "2/3", 0.25], ["Ir", "2d", "2/3", "1/3", 0.25], ["O", "12i", 0.0092, 0.3534, 0.6283]], "relaxed_in": "r²SCAN+U (U = 2.3 eV on Co)", "starting_structure": "a calculated one from the Alexandria database"}, "ground_state": {"method": "r²SCAN+U", "program": "dft", "energy_above_hull_meV_per_atom": 84, "magnetic_order": "ferrimagnetic", "kind_of_order_is_decided_in_this_method": false}, "notes_on_the_results": {"notes": ["The plasma frequency is 0.41 eV in the ab plane and 0.21 along c, with a root mean square of 0.36.", "The resistivity times λ is 379 × 10⁻¹⁶ Ω m² in the ab plane and 764 along c, with a harmonic mean of 456.", "The mean plasma frequency is 0.33 eV for the spin of the positive moments and 0.12 eV for the spin of the negative moments, which add in squares. In these sums the two spins have 0.02 and 0.03 states per eV and atom, with root-mean-square velocities of 1.38 and 0.42 × 10⁵ m/s. With one relaxation time, the current's spin polarisation is 77%, in favour of the spin of the positive moments.", "In this method it has few carriers, whose number rests on a slight overlap of the bands, so these figures are only rough.", "The remaining notes are on the crystal's structure and ground state.", "The Co and Ir ions lie on a symmetry axis and, by a rough count from the net moment, may have their d level partly filled, and no run started from a Jahn–Teller distortion that alternates from ion to ion. So r²SCAN+U could have missed a gap that needs such a distortion, or an order of the orbitals or charges.", "The crystal comes out as a metal with its U, which suits insulators: a U favours moments, and an order of charges or orbitals that would open a gap can be missed.", "Spin–orbit coupling takes the ground state's density of states at the Fermi level from 0.09 to 0.22 per eV per atom."]}, "run_times": {"this_property": ["r²SCAN+U single point with band energies, 5 runs (18 atoms, 600 k-points, spin-polarised): from 26 s (bands at 62 k-points) to 57 s (bands at 357 k-points) on 16 vCPUs, summing to 3.3 min.", "BoltzTraP2, band interpolation and Boltzmann transport, 3 runs (18 atoms, 9 bands): from 4 s (62 irreducible k-points) to 5 s (357 irreducible k-points) on 4 vCPUs (AMD EPYC), summing to 13 s.", "Together these used 54 vCPU-minutes."]}}